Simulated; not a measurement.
{"material": "amorphous HfSiO₄", "defect": "interstitial O", "method": "These results are calculated by density functional theory, in the hybrid HSE06 unless a key names another functional. The film is modelled by 6 periodic cells, with no surface, which were chosen from 8 for a low energy, a wide gap and few dangling bonds. First the learned potential PET-MAD-S 1.6 quenched them from the melt at about 70 K/ps, with springs to keep hot anions from pairing. r²SCAN then aged each by keeping whichever of over 100 local disturbances lowered it, and r²SCAN+rVV10 relaxed it to zero stress. Plain r²SCAN then relaxed its atoms once more. Each site is a random hollow of a cell. The film only relaxes about the defect, and isn't melted or annealed with it. The search can move the defect by a bond or more, and to another place at each charge. Our plane-wave PAW DFT code relaxed each charge at fixed volume and spin, first in r²SCAN (500 eV) from distorted starts and from the neighbouring charges' structures, and then in HSE06 (450 eV) from the best of those, at Γ. Spin–orbit coupling and zero-point motion are left out. Charged cells have Kumagai and Oba's correction, and vertical levels that of Gake et al., both in our own code, with the film's dielectric constants from perturbation theory in r²SCAN, at Γ in one to three of its cells.", "known_error": "In our tests, mostly on vacancies, H and main-group guests in oxides and nitrides, a site's thermodynamic level in HSE06 moved by 0.05 eV in VASP at the same structures (root mean square), by 0.2 in a cell four times as large, and by 0.2 with 60% more starts, which moved a mean of six sites by 0.1. Most hardly moved, and a few by 1 eV or more. Those starts moved HSE06's vertical levels by 0.4 eV, and formation energies in both HSE06 and r²SCAN by 0.2, apart from two sites in Si₃N₄. Where we compared them, HSE06's gaps of such cells lay from about 1.5 eV under measured ones (SiO₂ and AlN) to about 1 over (Nb₂O₅), so whether a level near an edge is in a real film's gap isn't settled.", "check_against_measurements": "In HSE06, eleven vertical levels in amorphous oxides were 0.9 eV from measured absorption, photoemission and detrapping energies (root mean square), which misses our bar of 0.6, though an absorption also has the attraction that these leave out. The error in a change was 1.2 eV, against 2.1 for predicting none. HSE06's thermodynamic levels in two silicate glasses failed against redox potentials in melts: under 80% of pairs were in order, and changes were worse than predicting none. A melt compensates each charge and these cells don't, and the errors follow the defect's charge, by about 1 eV for each unit.", "definitions": "A level is the Fermi level at which two relaxed charges are equal in energy, whatever barrier lies between them. A vertical level keeps the atoms of its first charge, and has no attraction between electron and hole. Each method's edges are its own highest filled and lowest empty levels of the same cell with nothing added. They can be tail states, and they and the film's own traps can lie on the miscoordinated atoms that a fast quench leaves. U is the level at which a charge gains an electron less that at which it loses one. It is given only at sites where every carrier is on or beside the defect, so its mean needn't be the difference of the mean levels. A carrier counts as spread if under about half of it lies in a sphere of 15 atoms' volume. So small a cell can't hold a shallow, hydrogen-like state. A state with no unpaired electron is spin-restricted. Each method has its own state of each charge, which is the lowest that it found, except that one with a spread carrier has to be 0.7 eV lower to count, and one with a carrier trapped elsewhere 0.5 eV. Charges that weren't tried can be lower, as the film itself can trap further carriers. A bond is any contact within 0.45 Å of the covalent radii's sum that no third atom bridges at over 80°. Formation energies have the Fermi level at the method's own valence edge, and exchange atoms with O₂ molecules. They leave out what the glass itself gained, where undoing the defect shows a gain. An atom's spin or share is that in its Voronoi cell.", "charges_tried": ["+1", "0", "−1", "−2"], "site": "6 of 6", "place_angstrom": [3.08, 10.13, 1.21], "the_host_cells_atoms_by_number_of_bonds_in_r2scan": {"Hf": {"5": 3, "6": 12, "7": 3}, "O": {"2": 36, "3": 36}, "Si": {"4": 18}}, "structure_before_relaxing_made_from_the_r2scan_host": {"lattice_angstrom": [[11.503, -0.005, 0.246], [-0.005, 11.708, -0.087], [0.246, -0.087, 11.244]], "positions_angstrom": {"Hf1": [4.73, 9.12, 5.4], "Hf2": [11.22, 11.03, 1.56], "Hf3": [3.26, 10.63, 8.06], "Hf4": [6.1, 2.56, 10.02], "Hf5": [11.15, 4.14, 5.41], "Hf6": [0.31, 0.24, 9.45], "Hf7": [7.0, 9.18, 3.42], "Hf8": [7.96, 3.81, 1.02], "Hf9": [5.01, 0.48, 4.88], "Hf10": [8.44, 10.36, 5.98], "Hf11": [10.75, 2.57, 1.66], "Hf12": [3.76, 6.9, 3.51], "Hf13": [0.2, 5.58, 2.58], "Hf14": [6.19, 4.19, 4.73], "Hf15": [1.15, 3.53, 7.86], "Hf16": [9.31, 4.44, 9.1], "Hf17": [8.78, 1.14, 3.91], "Hf18": [2.84, 3.65, 4.81], "O19": [5.08, 11.12, 8.54], "O20": [7.39, 2.62, 5.31], "O21": [8.07, 10.08, 10.47], "O22": [9.92, 3.2, 11.4], "O23": [4.56, 1.51, 2.3], "O24": [4.51, 2.45, 4.93], "O25": [8.38, 10.76, 4.04], "O26": [1.13, 10.72, 4.95], "O27": [1.14, 11.14, 7.56], "O28": [5.47, 7.88, 3.83], "O29": [8.85, 7.53, 6.06], "O30": [4.18, 7.17, 1.52], "O31": [2.45, 2.82, 10.64], "O32": [10.13, 10.99, 9.15], "O33": [10.37, 10.15, 6.42], "O34": [10.85, 6.95, 7.58], "O35": [1.98, 6.53, 2.33], "O36": [0.61, 4.25, 0.92], "O37": [5.68, 4.45, 6.58], "O38": [0.27, 2.0, 8.65], "O39": [9.81, 2.66, 5.28], "O40": [4.0, 8.75, 7.37], "O41": [4.64, 1.43, 10.72], "O42": [2.02, 6.72, 7.61], "O43": [6.63, 2.12, 0.71], "O44": [2.31, 2.56, 3.18], "O45": [0.53, 8.11, 9.31], "O46": [8.84, 2.58, 2.45], "O47": [6.76, 9.24, 5.72], "O48": [8.51, 5.93, 8.13], "O49": [2.34, 0.88, 1.07], "O50": [6.34, 3.58, 2.67], "O51": [1.36, 5.11, 4.4], "O52": [9.48, 10.23, 1.32], "O53": [10.56, 0.79, 2.93], "O54": [6.78, 1.02, 3.3], "O55": [6.97, 9.44, 1.51], "O56": [10.72, 6.71, 1.57], "O57": [3.85, 10.98, 6.02], "O58": [3.78, 7.14, 5.62], "O59": [7.65, 5.52, 4.67], "O60": [10.01, 5.72, 10.44], "O61": [7.64, 3.94, 10.27], "O62": [2.98, 5.41, 11.24], "O63": [4.44, 6.16, 8.07], "O64": [8.8, 0.68, 6.1], "O65": [1.87, 8.01, 0.22], "O66": [6.29, 0.24, 6.39], "O67": [1.07, 8.8, 6.71], "O68": [2.98, 0.01, 3.55], "O69": [2.47, 0.39, 9.62], "O70": [3.12, 4.03, 7.05], "O71": [11.27, 0.98, 0.4], "O72": [0.74, 10.19, 10.8], "O73": [3.01, 9.03, 3.99], "O74": [6.84, 1.36, 8.74], "O75": [4.89, 3.74, 9.03], "O76": [7.73, 10.74, 7.99], "O77": [4.26, 5.01, 4.05], "O78": [1.16, 2.95, 5.82], "O79": [8.34, 5.67, 1.42], "O80": [8.46, 7.83, 3.58], "O81": [10.28, 5.95, 4.47], "O82": [1.17, 4.69, 9.47], "O83": [10.96, 4.36, 7.49], "O84": [5.42, 10.47, 3.91], "O85": [8.8, 7.98, 0.19], "O86": [8.98, 8.61, 8.41], "O87": [11.08, 3.72, 3.33], "O88": [8.7, 2.96, 7.78], "O89": [1.09, 10.15, 2.43], "O90": [2.82, 9.36, 9.46], "Si91": [2.98, 1.28, 2.51], "Si92": [8.6, 2.3, 6.36], "Si93": [3.53, 7.18, 7.22], "Si94": [1.56, 8.88, 10.3], "Si95": [0.46, 10.25, 6.33], "Si96": [6.07, 2.03, 2.23], "Si97": [6.41, 0.03, 7.99], "Si98": [2.75, 6.85, 0.89], "Si99": [9.26, 7.24, 7.6], "Si100": [3.07, 1.34, 10.81], "Si101": [0.71, 7.64, 7.78], "Si102": [1.84, 4.31, 10.87], "Si103": [9.43, 6.55, 0.59], "Si104": [4.55, 4.57, 7.71], "Si105": [8.79, 6.67, 4.64], "Si106": [8.82, 10.08, 9.07], "Si107": [8.27, 9.43, 0.6], "Si108": [2.06, 10.32, 3.7], "O109": [3.08, 10.13, 1.21]}}, "gap_in_hse06_ev": 5.85, "gap_in_r2scan_ev": 4.68, "levels": [{"charges": "+1/0", "above_valence_edge_in_hse06_ev": 0.72, "below_conduction_edge_in_hse06_ev": 5.13, "above_valence_edge_in_r2scan_ev": -0.14}, {"charges": "0/−1", "above_valence_edge_in_hse06_ev": 2.33, "below_conduction_edge_in_hse06_ev": 3.52, "above_valence_edge_in_r2scan_ev": 1.38}, {"charges": "−1/−2", "above_valence_edge_in_hse06_ev": 1.5, "below_conduction_edge_in_hse06_ev": 4.35, "above_valence_edge_in_r2scan_ev": 0.67}, {"charges": "0/−2", "above_valence_edge_in_hse06_ev": 1.91, "below_conduction_edge_in_hse06_ev": 3.94, "above_valence_edge_in_r2scan_ev": 1.02}], "vertical_levels": [{"from_charge": "+1", "to_charge": "0", "above_valence_edge_in_hse06_ev": 4.36, "below_conduction_edge_in_hse06_ev": 1.49}, {"from_charge": "−1", "to_charge": "−2", "above_valence_edge_in_hse06_ev": 4.6, "below_conduction_edge_in_hse06_ev": 1.25}], "u_by_charge_in_hse06_ev": {"0": 1.61, "−1": -0.83}, "states_in_hse06": [{"charge": "+1", "unpaired_electrons": 1, "carriers": "on or beside the defect", "lowest_of_the_charges_tried_at_fermi_levels": "below 0.72 eV", "formation_energy_in_hse06_ev": 0.14, "formation_energy_in_r2scan_ev": 0.86, "correction_included_in_hse06_ev": 0.25, "bonds_of_the_added_O": "O at 1.32 Å", "O_atoms_that_moved_over_1.2_angstrom_and_may_have_moved_the_defect": 1, "new_bonds_between_anions": ["O30–O109 at 1.32 Å"], "atoms_with_most_spin": [{"atom": "O109", "spin": 0.78}, {"atom": "O30", "spin": 0.2, "from_the_added_atom_angstrom": 1.3, "bonds": "O at 1.32, Si at 1.70, Hf at 2.44 Å"}], "other_minima": [{"uncorrected_energy_over_this_in_hse06_ev": 0.12, "unpaired_electrons": 1}], "unpaired_electrons_tried_in_either_method": [1, 3], "starts": {"HSE06": 3, "r²SCAN": 26}, "largest_force_ev_per_angstrom": 0.034, "relaxed_positions_of_atoms_that_moved_over_0.15_angstrom": {"Hf12": [3.68, 6.86, 3.7], "O30": [4.17, 7.2, 1.33], "Si98": [2.62, 6.83, 0.75], "O109": [5.23, 7.26, 0.55]}}, {"charge": "0", "unpaired_electrons": 0, "carriers": "on or beside the defect", "lowest_of_the_charges_tried_at_fermi_levels": "above 0.72 eV and below 1.91 eV", "formation_energy_in_hse06_ev": 0.87, "formation_energy_in_r2scan_ev": 0.72, "bonds_of_the_added_O": "O at 1.47, Hf at 2.16, Hf at 2.17 Å", "O_atoms_that_moved_over_1.2_angstrom_and_may_have_moved_the_defect": 1, "new_bonds_between_anions": ["O61–O109 at 1.47 Å"], "other_minima": [{"uncorrected_energy_over_this_in_hse06_ev": 0.21, "unpaired_electrons": 0}, {"uncorrected_energy_over_this_in_hse06_ev": 1.95, "unpaired_electrons": 0}], "unpaired_electrons_tried_in_either_method": [0, 2], "starts": {"HSE06": 4, "r²SCAN": 32}, "largest_force_ev_per_angstrom": 0.029, "relaxed_positions_of_atoms_that_moved_over_0.15_angstrom": {"Hf4": [5.94, 2.68, 10.1], "Hf10": [8.35, 10.49, 6.07], "Hf16": [9.48, 4.65, 8.89], "O27": [1.15, 10.96, 7.61], "O33": [10.3, 10.33, 6.43], "O34": [10.68, 6.89, 7.93], "O38": [0.34, 1.93, 8.53], "O40": [3.78, 8.76, 7.31], "O42": [1.89, 6.67, 7.46], "O45": [0.71, 8.17, 9.27], "O48": [8.35, 6.03, 8.13], "O61": [7.75, 3.85, 10.13], "O67": [0.72, 8.67, 6.59], "O74": [6.7, 1.58, 8.69], "O75": [4.72, 3.73, 8.98], "O76": [7.74, 10.96, 8.1], "O79": [8.52, 5.59, 1.56], "O86": [8.83, 8.75, 8.26], "O90": [3.0, 9.46, 9.59], "Si97": [6.39, 0.19, 8.02], "O109": [6.46, 4.62, -0.34]}}, {"charge": "−1", "unpaired_electrons": 1, "carriers": "on or beside the defect", "formation_energy_in_hse06_ev": 3.19, "formation_energy_in_r2scan_ev": 2.09, "correction_included_in_hse06_ev": 0.13, "bonds_of_the_added_O": "Hf at 2.14, Hf at 2.18 Å", "O_atoms_that_moved_over_1.2_angstrom_and_may_have_moved_the_defect": 1, "atoms_with_most_spin": [{"atom": "O109", "spin": 0.88}, {"atom": "O61", "spin": 0.1, "from_the_added_atom_angstrom": 2.3, "bonds": "Hf at 1.99, Hf at 2.09, Hf at 2.12 Å"}], "unpaired_electrons_tried_in_either_method": [1], "starts": {"HSE06": 3, "r²SCAN": 27}, "largest_force_ev_per_angstrom": 0.018, "relaxed_positions_of_atoms_that_moved_over_0.15_angstrom": {"Hf4": [5.95, 2.7, 10.14], "Hf8": [7.74, 3.85, 1.01], "Hf11": [10.63, 2.62, 1.54], "Hf16": [9.37, 4.35, 9.24], "O22": [9.78, 3.21, 11.28], "O23": [4.61, 1.31, 2.35], "O29": [8.82, 7.32, 6.11], "O31": [2.43, 2.8, 10.81], "O34": [10.8, 6.94, 7.73], "O36": [0.49, 4.32, 0.82], "O43": [6.7, 1.9, 0.72], "O48": [8.51, 5.88, 8.3], "O50": [6.29, 3.43, 2.7], "O67": [0.96, 8.74, 6.64], "O74": [6.76, 1.51, 8.77], "O75": [4.73, 3.68, 8.94], "O76": [7.76, 10.86, 8.08], "O82": [1.25, 4.57, 9.39], "O83": [11.05, 4.38, 7.36], "O88": [8.85, 2.96, 7.78], "O90": [2.93, 9.44, 9.54], "Si96": [6.11, 1.87, 2.21], "O109": [5.75, 4.38, 0.39]}}, {"charge": "−2", "unpaired_electrons": 0, "lowest_of_the_charges_tried_at_fermi_levels": "above 1.91 eV", "formation_energy_in_hse06_ev": 4.69, "formation_energy_in_r2scan_ev": 2.76, "correction_included_in_hse06_ev": 0.45, "bonds_of_the_added_O": "Si at 1.61, Hf at 1.95 Å", "O_atoms_that_moved_over_1.2_angstrom_and_may_have_moved_the_defect": 2, "other_minima": [{"uncorrected_energy_over_this_in_hse06_ev": 1.15, "unpaired_electrons": 0}], "unpaired_electrons_tried_in_either_method": [0], "starts": {"HSE06": 2, "r²SCAN": 17}, "largest_force_ev_per_angstrom": 0.013, "relaxed_positions_of_atoms_that_moved_over_0.15_angstrom": {"Hf9": [4.9, 0.45, 4.71], "Hf10": [8.29, 10.42, 5.96], "Hf11": [10.9, 2.7, 1.78], "Hf13": [0.17, 6.16, 2.98], "Hf16": [9.48, 4.43, 9.08], "O22": [10.07, 3.32, 11.51], "O23": [4.44, 2.41, 1.96], "O25": [8.24, 10.83, 4.01], "O26": [1.04, 10.32, 4.97], "O29": [8.77, 7.61, 6.26], "O30": [4.25, 6.95, 1.47], "O31": [2.58, 2.88, 10.08], "O33": [10.23, 10.16, 6.48], "O34": [10.81, 6.91, 7.77], "O35": [2.06, 6.31, 2.25], "O36": [0.89, 3.84, 0.79], "O41": [4.72, 1.44, 10.54], "O43": [6.68, 2.27, 0.69], "O44": [2.19, 2.68, 3.23], "O45": [0.63, 7.91, 9.53], "O49": [2.41, 1.23, 0.94], "O50": [6.53, 3.77, 2.7], "O51": [1.42, 5.17, 4.57], "O52": [9.44, 10.37, 1.4], "O54": [6.53, 1.15, 3.21], "O59": [7.56, 5.59, 4.84], "O61": [7.83, 3.87, 10.24], "O62": [2.94, 5.41, 11.03], "O65": [2.05, 8.06, 0.31], "O66": [6.37, 0.07, 6.3], "O67": [0.92, 8.85, 7.04], "O68": [3.46, 0.41, 3.31], "O73": [2.93, 8.75, 3.91], "O75": [5.06, 3.88, 9.13], "O80": [8.5, 7.84, 3.76], "O81": [10.18, 5.94, 4.82], "O82": [1.0, 4.7, 9.44], "O85": [9.02, 8.1, 0.24], "O86": [8.97, 8.56, 8.64], "O87": [11.09, 4.09, 3.3], "O89": [0.43, 7.97, 3.79], "Si91": [3.08, 1.64, 2.38], "Si95": [0.32, 10.21, 6.4], "Si96": [6.01, 2.31, 2.18], "Si99": [9.23, 7.23, 7.76], "Si100": [3.14, 1.44, 10.63], "Si101": [0.69, 7.56, 7.96], "Si102": [1.86, 4.24, 10.72], "Si105": [8.72, 6.71, 4.88], "Si108": [1.37, 9.28, 3.75], "O109": [1.05, 10.13, 2.42]}}]}